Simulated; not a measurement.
{"formula": "AgTiVO5", "space_group": "C2/c", "property": "Seebeck coefficient against doping and temperature", "of": {"carriers": "electrons"}, "method": {"name": "Boltzmann equation at a constant relaxation time, on HSE06's bands with spin–orbit coupling, as our own script fitted them to its levels and r²SCAN's", "program": "The DFT code and BoltzTraP2 26.3.1", "known_error": "In our only tests with gaps over 1 eV in r²SCAN, on three oxides and TiCoSb, whose gaps reach 2.2 eV, it fell short of all 14 measured coefficients, typically by a third."}, "notes": ["BoltzTraP2 interpolated the bands from 167 k-points that symmetry leaves distinct, and misses further points near the edges by about 1 meV.", "Each mass is that of one parabolic band with as many electrons and the same conductivity or Seebeck coefficient.", "The values without an axis are for grains of all orientations side by side. In so low a symmetry the axes are the conductivity's principal ones, which are found anew at each doping and temperature.", "While one sign of carrier conducts, the coefficient depends on how the relaxation time changes with energy, and not on its length. The second set of values has scattering in proportion to the density of states, which in doped crystals missed measurements by more, nearly always falling short, and sometimes had the wrong sign.", "The highest power factor is sought among the dopings of 10¹⁷ to 10²¹ per cm³ that give the coefficient the carriers' own sign, and leave the Fermi level within 0.5 eV of the gap.", "Doping only moves the Fermi level in the static crystal's bands, which is crude at 10²¹ per cm³. Phonon drag and polarons are left out, and whether the crystal can be so doped or so heated isn't calculated.", "The remaining notes are on the crystal's structure and ground state.", "r²SCAN puts Cu's and Ag's filled d levels too high, so such a compound's gap is typically 0.8 to 1.5 eV too narrow, and can close."], "structure": {"cell": {"a": 6.849, "b": 8.91, "c": 7.201, "beta": 113.61}, "sites": [["Ag", "4e", 0, 0.3223, 0.25], ["Ti", "4a", 0, 0, 0], ["V", "4e", 0, 0.6787, 0.25], ["O", "4e", 0, 0.061, 0.25], ["O", "8f", 0.0977, 0.2067, 0.6161], ["O", "8f", 0.1994, 0.4328, 0.9123]], "relaxed_in": "r²SCAN", "starting_structure": "a calculated one from the Alexandria database"}, "values": {"net_doping_per_cm3": [1e+18, 1e+19, 1e+20, 1e+21], "seebeck_coefficient_microvolt_per_K": {"300 K": [-519, -324, -158, -53], "600 K": [-637, -440, -251, -98], "900 K": [-702, -504, -309, -135]}, "seebeck_coefficient_with_scattering_by_density_of_states_microvolt_per_K": {"300 K": [-438, -244, -84, -12], "600 K": [-547, -350, -166, -30], "900 K": [-614, -416, -224, -58]}, "seebeck_coefficient_by_axis_microvolt_per_K": {"best conducting": {"300 K": [-515, -321, -155, -62], "600 K": [-641, -444, -257, -112], "900 K": [-711, -513, -319, -145]}, "second": {"300 K": [-521, -327, -160, -42], "600 K": [-631, -433, -242, -74], "900 K": [-683, -485, -290, -106]}, "third": {"300 K": [-523, -329, -163, -44], "600 K": [-637, -439, -249, -90], "900 K": [-702, -504, -309, -140]}}, "conductivity_over_relaxation_time_1e18_per_ohm_m_s": {"300 K": [0.028, 0.28, 2.7, 22], "600 K": [0.025, 0.25, 2.4, 19], "900 K": [0.02, 0.2, 1.9, 15]}, "conductivity_over_relaxation_time_by_axis_1e18_per_ohm_m_s": {"best conducting": {"300 K": [0.044, 0.44, 4.1, 34], "600 K": [0.038, 0.38, 3.7, 31], "900 K": [0.031, 0.31, 3.1, 26]}, "second": {"300 K": [0.024, 0.24, 2.3, 18], "600 K": [0.02, 0.2, 2.0, 14], "900 K": [0.015, 0.15, 1.5, 11]}, "third": {"300 K": [0.017, 0.17, 1.7, 13], "600 K": [0.015, 0.15, 1.5, 11], "900 K": [0.012, 0.12, 1.2, 9.2]}}, "fermi_level_above_the_conduction_band_bottom_eV": {"300 K": [-0.09, -0.03, 0.05, 0.22], "600 K": [-0.24, -0.12, 0.01, 0.19], "900 K": [-0.43, -0.25, -0.07, 0.15]}, "conductivity_mass_in_electron_masses": {"300 K": [0.99, 0.99, 1.0, 1.3], "600 K": [1.1, 1.1, 1.2, 1.5], "900 K": [1.4, 1.4, 1.5, 1.9]}, "seebeck_mass_in_electron_masses": {"300 K": [1.2, 1.2, 1.4, 1.8], "600 K": [1.5, 1.5, 1.6, 1.8], "900 K": [1.7, 1.7, 1.7, 1.8]}, "highest_power_factor_over_relaxation_time_1e10_W_per_m_K2_s": {"300 K": 7.7, "600 K": 20, "900 K": 29}, "doping_at_that_power_factor_per_cm3": {"300 K": 3e+20, "600 K": 5e+20, "900 K": 6e+20}, "seebeck_coefficient_at_that_power_factor_microvolt_per_K": {"300 K": -102, "600 K": -144, "900 K": -167}, "gap_of_these_bands_eV": 2.74}, "ground_state": {"method": "r²SCAN", "program": "dft", "energy_above_hull_meV_per_atom": 27, "magnetic_order": "none"}, "notes_on_the_results": {"notes": ["The bands are r²SCAN's, corrected by a fit to HSE06's own levels at 40 k-points. Near the edges the fit misses a point that is left out of it by about 4 meV, on average.", "The bands have a gap of 2.74 eV, against a gap of 1.58 eV in r²SCAN with spin–orbit coupling.", "Within 0.3 eV of their bottom, the conduction bands have minima at the zone-boundary point k = (0, 1, 0) (one valley) and at Γ (one valley, 0.06 eV higher). Here k is in the reciprocal axes of the conventional cell. Valleys with a barrier of under 15 meV between them count as one."]}, "run_times": {"this_property": ["r²SCAN+SOC single point with band energies, 4 runs (16 atoms, 48 k-points): from 14 s (bands at 10 k-points) to 67 s (bands at 96 k-points) on 16 vCPUs (Intel Xeon), summing to 2.4 min.", "Gaussian-process model of a hybrid's correction to the bands, 3 runs: 1 to 2 s each on 4 vCPUs (AMD EPYC), summing to 5 s.", "HSE06+SOC single point with band energies, 3 runs (16 atoms, 3×3×3 k-mesh, light settings): from 82 s (bands at 9 k-points) to 2.6 min (bands at 12 k-points) on 16 vCPUs, summing to 6.2 min.", "BoltzTraP2, band interpolation and Boltzmann transport (16 atoms, 14 bands, 167 irreducible k-points): 6 s on 4 vCPUs (AMD EPYC).", "BoltzTraP2, band interpolation and search for valleys (16 atoms, 14 bands, 167 irreducible k-points): 2 s on 4 vCPUs (AMD EPYC).", "Together these used 2.3 vCPU-hours."]}}